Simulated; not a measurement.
{"formula": "PdAlCr4S8", "space_group": "I-4m2", "property": "band gap and magnetic moments under pressure", "method": {"name": "r²SCAN, from cells of slightly less and more volume with the shape and atoms relaxed, at 0 K", "program": "dft", "known_error": "In our tests of r²SCAN on nine mostly stiff crystals without moments, the gap's dE/d ln V was on average 1.0 eV from the measured one and its dE/dP 7 meV per GPa, though a soft crystal's error per GPa can be many times that, and those tests say nothing of a magnet's slopes."}, "notes": ["The remaining notes are on the crystal's structure and ground state.", "r²SCAN can choose the wrong magnetic order, or give one to a crystal that really has none."], "caution": "Some of these results are doubtful; see the notes after them.", "structure": {"cell": {"a": 7.176, "c": 9.675}, "sites": [["Pd", "2a", 0, 0, 0], ["Al", "2c", 0, 0.5, 0.25], ["Cr", "8i", 0.2609, 0, 0.3715], ["S", "8i", 0.2303, 0, 0.6222], ["S", "8i", 0.2793, 0, 0.1245]], "relaxed_in": "r²SCAN", "starting_structure": "a guess, made by putting other elements into another crystal's structure, and relaxing or resizing it with learned potentials"}, "values": {"gap_slope_with_pressure_meV_per_GPa": -0.9, "gap_slope_with_log_volume_eV": 0.08, "least_direct_gap_slope_with_log_volume_eV": 0.08, "log_moment_slope_with_log_volume": 0.55, "hydrostatic_bulk_modulus_GPa": 95.9}, "ground_state": {"method": "r²SCAN", "program": "dft", "energy_above_hull_meV_per_atom": 15, "band_gap_eV": 0.44, "magnetic_order": "antiferromagnetic"}, "notes_on_the_results": {"notes": ["With 2% less and more volume (steps of 0.02 in ln V), and the shape and atoms relaxed, in the same magnetic order, the pressure changes by +2.00 and −1.84 GPa, which is a bulk modulus of 95.9 GPa. Each 1% of volume changes a by 0.28% and c by 0.44%.", "The r²SCAN gap changes by −2 meV when squeezed and by +2 meV when stretched, so dE/d ln V is 0.08 eV and dE/dP is −0.9 meV per GPa.", "The gap stays direct, so the least direct gap has nearly the same slope.", "The integral of the spin density's size, which is 0.99 μB per atom, changes by −1.10% when squeezed and by +1.09% when stretched, so d ln m/d ln V is 0.55.", "A slope of under 1 eV in the volume is within the method's error, so even its sign is unsure.", "The remaining notes are on the crystal's structure and ground state.", "The crystal's relaxation began in space group F-43m with 14 atoms in the primitive cell, and didn't keep that symmetry.", "Against the structure on which the magnetic orders were first compared, the lowest one's relaxation strains the crystal by up to 3.4% and shifts atoms by up to 0.13 Å.", "Without a U, the gap in r²SCAN of a compound with moments on an open d shell can be several times too narrow."]}, "run_times": {"this_property": ["r²SCAN relaxation in a fixed cell, 5 runs (28 atoms, 72 k-points, spin-polarised): from 18 s (1 step) to 44 s (5 steps) on 16 vCPUs (AMD EPYC), summing to 2.4 min.", "r²SCAN single point with band energies, 3 runs (28 atoms, 72 k-points, bands at 21 k-points, spin-polarised): 27 to 29 s each on 16 vCPUs (AMD EPYC), summing to 85 s.", "Together these used 62 vCPU-minutes."]}}